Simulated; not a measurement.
{"formula": "Ag2Zn3", "space_group": "Immm", "property": "electric field gradients and quadrupole couplings", "method": {"name": "r²SCAN", "program": "dft", "known_error": "In our tests on 74 crystals, 83 quadrupole couplings of various elements lay typically 10% from the measured ones, and within 25% four times in five, though small ones can be far off."}, "notes": ["The gradients are for atoms at rest. Vzz is the tensor's principal value of largest size. A coupling is the size of eQVzz/h, for the isotope's tabulated quadrupole moment Q (Stone, IAEA, INDC(NDS)-0833, 2021). A site's number counts its element's sites in the structure's order."], "caution": "Some of these results are doubtful; see the notes after them.", "structure": {"cell": {"a": 2.965, "b": 3.651, "c": 14.251}, "sites": [["Ag", "4i", 0, 0, 0.1926], ["Zn", "2a", 0, 0, 0], ["Zn", "4i", 0, 0, 0.4037]], "relaxed_in": "r²SCAN", "starting_structure": "a calculated one from the Alexandria database"}, "values": {"sites": {"Ag": {"Vzz_1e21_V_per_m2": 1.33, "asymmetry": 0.23}, "Zn1": {"Vzz_1e21_V_per_m2": -2.6, "asymmetry": 0.31, "Vzz_axis": "along c (towards a neighbouring Ag)", "isotope": "67Zn", "quadrupole_coupling_size_MHz": 7.68, "highest_NQR_line_MHz": 2.26}, "Zn2": {"Vzz_1e21_V_per_m2": -1.34, "asymmetry": 0.17, "Vzz_axis": "along c (along its bonds to Ag and Zn)", "isotope": "67Zn", "quadrupole_coupling_size_MHz": 3.95, "highest_NQR_line_MHz": 1.18}}}, "ground_state": {"method": "r²SCAN", "program": "dft", "energy_above_hull_meV_per_atom": 46, "magnetic_order": "none"}, "notes_on_the_results": {"notes": ["At Ag, a coarser mesh of k-points may change the gradient by up to a quarter, or by 0.04 × 10²¹ V/m² where it is small.", "The remaining notes are on the crystal's structure and ground state.", "Another structure of this formula, one from Alexandria in space group C2/m, lies 14 meV per atom below the crystal."]}, "run_times": {"this_property": ["r²SCAN single point with electric field gradients (5 atoms, 5,120 k-points): 16 s on 16 vCPUs (Intel Xeon).", "r²SCAN single point with electric field gradients (5 atoms, 2,688 k-points): 36 s on 4 vCPUs (Intel Xeon).", "Together these used 6.7 vCPU-minutes."]}}